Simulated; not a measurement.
{"formula": "Ag2SbTe2Se", "space_group": "Cmc2_1", "property": "band gap", "method": {"name": "HSE06, without phonons or spin–orbit coupling", "program": "dft", "known_error": "In our tests HSE06 closed several narrow gaps, of up to 0.3 eV, and an optical one of 0.75 eV. A zero can also be false where the real crystal has a lower symmetry."}, "notes": ["The calculation keeps the crystal's symmetry, so it could miss a gap that needs orbitals or charges to order, or atoms to pair."], "caution": "The crystal's structure or ground state is in some doubt; see the notes after the results.", "values": {"band_gap_eV": 0.0, "band_gap_with_spin_orbit_eV": null}, "structure": {"cell": {"a": 12.175, "b": 7.247, "c": 7.968}, "sites": [["Ag", "8b", 0.163, 0.2448, 0], ["Sb", "4a", 0, 0.2433, 0.5215], ["Te", "8b", 0.1691, 0.0964, 0.3161], ["Se", "4a", 0, 0.4376, 0.8851]], "relaxed_in": "r²SCAN+rVV10", "starting_structure": "a calculated one from the Alexandria database"}, "ground_state": {"method": "r²SCAN+rVV10", "program": "dft", "energy_above_hull_meV_per_atom": 115, "band_gap_eV": 0.0, "band_gap_with_spin_orbit_eV": 0.0, "magnetic_order": "none"}, "notes_on_the_results": {"notes": ["HSE06 with spin–orbit coupling wasn't run, since so plain a metal would have no gap with it either.", "The remaining notes are on the crystal's structure and ground state.", "The crystal's relaxation moved far from the starting structure."]}, "run_times": {"this_property": ["HSE06 single point with band energies (12 atoms, 48 k-points, bands at 6 k-points): 61 s on 16 vCPUs (AMD EPYC).", "HSE06 single point (12 atoms, 48 k-points): 39 s on 16 vCPUs (AMD EPYC).", "Together these used 27 vCPU-minutes."]}}